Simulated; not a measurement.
{"formula": "Cu2HgSnSeS3", "space_group": "Cm", "property": "point defect", "of": {"defect": "Sn vacancy"}, "method": {"name": "r²SCAN supercell at one k-point, searched from several starting structures in PBEsol, corrected for its size, and set against HSE06's band edges", "program": "VASP 6.6.1, with our DFT code for the band edges and the permittivity, and pydefect 0.10.1 for the correction", "known_error": "This sort of defect wasn't checked systematically, but donors' levels deeper than 0.1 eV were 0.4 eV from measured ones on average, and anion vacancies' 0.6 eV; formation energies were 0.5 eV off for Schottky and Frenkel pairs, nearly all in halides, and a like calculation of neutral oxygen vacancies was 0.8 eV off; those tests had no host whose gap r²SCAN closes."}, "notes": ["Charges from +2 to −4 were calculated, in a supercell of 48 atoms whose images lie 10.5 Å apart. There, at one mean-value k-point, away from Γ, VASP relaxed 35 defect structures with PBEsol, and then, with r²SCAN, the best at each charge that the defect held. A relaxation stops, often at its first step in the second functional, once it is predicted to gain under 4 meV more in the first or 8 meV in the second, and that gain is counted. One that runs out of steps may have up to 50 meV left. The size correction (after Kumagai and Oba) uses a static permittivity of 14.2 to 17.0 by axis, from our DFT code's perturbation theory with r²SCAN. That functional gives this crystal next to no gap, so the permittivity is a rough one, from a coarse k-mesh that avoids the points of high symmetry.", "The remaining notes are on the crystal's structure and ground state.", "r²SCAN puts Cu's and Ag's filled d levels too high, so such a compound's gap is typically 0.6 to 1.1 eV too narrow, and can close."], "caution": "Some of these results are doubtful; see the notes after them.", "values": {"host_band_gap_eV": 0.62, "stable_charges": [1, -2], "further_charges_may_be_stable": true, "transition_levels": [{"charges": "+1/-2", "above_valence_band_eV": 0.6, "below_conduction_band_eV": 0.01}], "formation_energy_with_fermi_level_at_valence_band_top_eV": {"+1": 2.5, "0": 3.12, "-2": 4.32, "-3": 5.45, "-4": 6.16}, "formation_energy_with_fermi_level_in_mid_gap_eV": 2.81, "growth_for_these_energies": {"favours_the_defect": "most", "chemical_potentials_from_elements_at_0_K_eV": {"Sn": -0.47}, "in_equilibrium_with": ["the phases into which the crystal would decompose, in its place", "solid SnS from the Materials Project", "solid Sn₂S₃ from the Materials Project"]}, "opposite_growth": {"chemical_potentials_from_elements_at_0_K_eV": {"Sn": -0.39}, "in_equilibrium_with": ["the phases into which the crystal would decompose, in its place", "elemental Hg", "solid HgSe from the Materials Project", "solid SnSe from the Materials Project"], "adds_to_formation_energy_eV": 0.08}, "unpaired_electrons": {"+1": 1, "-2": 0}}, "structure": {"cell": {"a": 7.993, "b": 7.996, "c": 6.811, "beta": 125.59}, "sites": [["Cu", "4b", 0, 0.2354, 0], ["Hg", "2a", 0.4927, 0, 0.4815], ["Sn", "2a", 0.9855, 0, 0.4834], ["Se", "2a", 0.3779, 0, 0.7762], ["S", "2a", 0.8892, 0, 0.7654], ["S", "4b", 0.351, 0.2607, 0.2053]], "relaxed_in": "r²SCAN", "starting_structure": "a calculated one from the Open Quantum Materials Database"}, "ground_state": {"method": "r²SCAN", "program": "our DFT code", "energy_above_hull_meV_per_atom": 26, "magnetic_order": "none"}, "notes_on_the_results": {"notes": ["Aligned by the mean electrostatic potential, HSE06's valence-band top lies 0.58 eV below r²SCAN's, and its conduction-band bottom 0.01 eV above r²SCAN's, whose gap is 0.04 eV with the supercell's settings. Since its bands meet or nearly do, r²SCAN's edges needn't be the same states as HSE06's, so whatever rests on them is rough. Spin–orbit coupling is left out, and may narrow that gap by up to a few tenths of an eV. Unless it is said below, a deep level stays put while those edges move, so its depth changes by that edge's shift.", "The level (+1/−2) takes more than one electron at once (negative U), and there the charge 0 lies 0.01 eV higher and −1 lies at most 0.02 eV higher (as +1 with free electrons). It isn't clear whether one of its orbitals shifts with a band edge from r²SCAN to HSE06, which leaves its level (+2/+1) unsettled.", "At a charge of −2, one Se atom nearby moves 1.0 Å towards the site, and then has 1 S at 2.27 Å, 1 Cu at 2.44 Å and 1 Hg at 2.56 Å. At a charge of +1, with one unpaired electron and 63% of the atoms' spin on two S, one Se and two Cu, one Se atom nearby moves 2.8 Å, into the empty site, and then has 3 S at 2.32 to 2.66 Å. At a charge of +2, one Se atom nearby moves 2.6 Å, into the empty site, and then has 3 S at 2.27 to 2.59 Å.", "At a charge of −4 it or the atoms near it can rearrange, but the best such structure that was found misses being stable by 0.60 eV where it comes nearest: its 3 nearest S (at first 2.45 Å away) move about 0.1 Å inwards, and its nearest Se (at first 2.56 Å away) moves about 0.35 Å inwards.", "These energies put the crystal 26 meV per atom above its competing phases of other formulas, which is within the functional's error, so it is taken as level with them, which narrows the chemical potentials' range or fixes them.", "At a charge of +2 the defect can capture an electron from the conduction-band bottom, which frees 0.32 eV. Its luminescence isn't settled, since its level (+2/+1) turns on whether one of its orbitals moves with a band edge, which is in doubt, so these numbers are only for information. The atoms then move, by 3.9 amu^½ Å in mass-weighted distance, and give 0.18 eV to phonons, so the emission peaks at 0.14 eV. Of that relaxation, 0.05 eV is the correction for the cell's size, mostly for the ions' polarisation beyond it. The motion and its forces are only those within the cell. By the forces that set off that motion, the phonons' mean energy is 22 meV, and so the Huang–Rhys factor is 8.1. That makes the band 0.15 eV wide at half its height in the cold, and 0.23 eV at 300 K. The two states' parabolas cross 0.03 eV up, which is the classical barrier to capture without light. Any error in HSE06's gap passes into these energies.", "At a charge of −2 or above, the vacancy's holes can bond the anions around it in many ways. So further starting structures brought those anions together, or moved one towards the empty site. The most promising new structures, if any, were also relaxed in r²SCAN, and count where it finds them clearly lower. A still lower one isn't ruled out. That near the conduction-band bottom, and at so high a charge, (+1/−2) may not lie in the gap at all, given the error of the correction for the cell's size. Not every starting structure settled in the search for a distortion that traps an electron at a charge of +2, so a lower state at a charge of +1 may have been missed.", "The energy at a charge of +2 turns on whether one of its orbitals shifts with a band edge from r²SCAN to HSE06, so neither that nor its levels are settled. Whether a charge more positive than +1 is stable isn't known, since that turns on an energy that this method can't give.", "These numbers aren't settled, and are only for information. With the Fermi level at the valence-band top, the formation energy came out at 2.20 eV at a charge of +2. Counted from the valence-band top, the runs put the level (+2/+1) at 0.30 eV.", "At a charge of −3, where it isn't stable, the last carriers may be the band's own, which only so small a cell holds near the defect. The size correction reaches 3.0 eV, so the energy at a charge of −3 and −4 is less sure. At a charge of +1 and +2 it has in effect become Se on Sn's site beside a vacancy of Se. No barrier to that change was calculated, so a plain vacancy may persist, with other levels. Only the nearest neighbours are listed, so longer bonds may be left out."]}, "run_times": {"this_property": ["Our DFT code, r²SCAN single point (8 atoms, 60 k-points): 6 s on 4 vCPUs (AMD EPYC).", "Our DFT code, HSE06 single point with band energies, 2 runs (8 atoms, 80 k-points): 1.7 min (bands at 5 k-points) and 2.6 min (bands at 2 k-points) on 16 vCPUs (Intel Xeon).", "Our DFT code, HSE06 single point (8 atoms, 80 k-points): 80 s on 16 vCPUs (Intel Xeon).", "Our DFT code, r²SCAN single point with band energies (8 atoms, 5×5×5 k-mesh, bands at 4 k-points): 12 s on 4 vCPUs (AMD EPYC).", "Our DFT code, r²SCAN DFPT permittivity and Born charges with their ground state (8 atoms, 48 k-points): 3.1 min on 16 vCPUs (Intel Xeon).", "Our DFT code, r²SCAN DFPT Γ-point phonons with their ground state (8 atoms, 48 k-points): 11 min on 16 vCPUs (Intel Xeon).", "pydefect, finite-size charge corrections, 34 runs: 1 to 4 s each on 4 vCPUs (AMD EPYC), summing to 76 s.", "Its runs, timed or not, include those on the perfect crystal, and any on an element, but not those behind its hull of competing phases."]}}